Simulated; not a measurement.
{"formula": "SiOCl2", "space_group": "P-1", "property": "effective masses", "method": {"name": "r²SCAN+rVV10 without spin–orbit coupling or phonons, as the bare bands' conductivity masses, averaged over each edge's carriers at 300 K", "program": "The DFT code and BoltzTraP2 26.3.1"}, "notes": ["A carrier's mass is the harmonic mean over directions.", "The distance to the next band is the least at one k-point, among the states within 0.1 eV of the edge.", "Coordinates of k are in the reciprocal axes of the conventional cell.", "The remaining notes are on the crystal's structure and ground state.", "A real form can lie above another if it is made at high pressure or temperature. DFT can also misrank two forms, as r²SCAN puts rutile above anatase, and hcp Co above bcc.", "In a crystal of molecules, the gap in r²SCAN+rVV10 was typically 35 to 45% narrower than by G₀W₀ in our tests."], "caution": "Some of these results are doubtful; see the notes after them.", "structure": {"cell": {"a": 6.316, "b": 8.544, "c": 10.987, "alpha": 78.05, "beta": 78.21, "gamma": 73.6}, "sites": [["Si", "2i", 0.0115, 0.4952, 0.2995], ["Si", "2i", 0.0194, 0.7277, 0.0577], ["Si", "2i", 0.0638, 0.8328, 0.2909], ["O", "2i", 0.0183, 0.5515, 0.1485], ["O", "2i", 0.0395, 0.8553, 0.1435], ["O", "2i", 0.0397, 0.6484, 0.3561], ["Cl", "2i", 0.1788, -0.0035, 0.6246], ["Cl", "2i", 0.263, 0.2945, 0.3349], ["Cl", "2i", 0.2671, 0.1845, 0.015], ["Cl", "2i", 0.2828, 0.5564, 0.6209], ["Cl", "2i", 0.283, 0.6977, 0.9187], ["Cl", "2i", 0.3649, 0.8584, 0.3061]], "relaxed_in": "r²SCAN+rVV10", "starting_structure": "a measured one from the Crystallography Open Database"}, "values": {"electron_mass_mₑ": 0.55, "electron_masses_by_direction_mₑ": {"at 15° from the normal to the bc plane": 0.46, "at 16° from b": 0.59, "at 11° from the normal to the ab plane": 0.64}, "electron_density_of_states_mass_mₑ": 0.54, "effective_density_of_conduction_states_at_300_K_per_cm3": 1e+19, "conduction_bottom_at": "Γ", "distance_to_the_next_conduction_band_eV": 0.63, "hole_mass_mₑ": 5.5, "hole_masses_by_direction_mₑ": {"at 20° from the normal to the bc plane": 3.8, "at 14° from [11−1]": 5.3, "at 13° from [011]": 11}, "hole_density_of_states_mass_mₑ": 8.1, "effective_density_of_valence_states_at_300_K_per_cm3": 5.8e+20, "valence_top_at": "near k = (−0.16, 0.41, 0.1)", "distance_to_the_next_valence_band_eV": 0.01}, "ground_state": {"method": "r²SCAN+rVV10", "program": "dft", "energy_above_hull_meV_per_atom": 38, "magnetic_order": "none"}, "notes_on_the_results": {"notes": ["HSE06 puts the valence top at zone-boundary point k = (0, 0, 0.5), so the holes' masses may differ from these.", "The remaining notes are on the crystal's structure and ground state.", "Another structure of this formula, a measured one (COD 7028093) in space group P-1 too, made of separate Si₄O₄Cl₈ molecules, lies 22 meV per atom below the crystal."], "on_the_method": {"known_error": "We have no test on crystals of molecules or on bands as narrow as its holes', whose masses depend strongly on the functional, and whose real carriers often hop as small polarons."}}, "run_times": {"this_property": ["r²SCAN+rVV10 single point with band energies, 6 runs (24 atoms, 18 k-points): from 5 s (bands at 1 k-point) to 41 s (bands at 287 k-points) on 16 vCPUs (AMD EPYC), summing to 2.5 min.", "BoltzTraP2, band interpolation and Boltzmann transport (24 atoms, 10 bands, 566 irreducible k-points): 7 s on 4 vCPUs (Intel Xeon).", "Together these used 40 vCPU-minutes."]}}